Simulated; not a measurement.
{"formula": "Zr3NiN", "space_group": "Cmcm", "property": "electron–phonon coupling and superconductivity", "method": {"name": "Harmonic phonons and their coupling to the electrons by linear response in r²SCAN, without spin–orbit coupling, and then the isotropic Eliashberg equations, with an assumed μ* of 0.13, the conventional value (arXiv:cond-mat/9604124), which we take at the phonons' root mean square energy", "program": "dft", "known_error": "In our tests on 39 superconductors it gave 0.3 to 5.5 times the measured transition temperature, and typically 1.3 times, on 20 its λ was typically 1.5 times the value inferred from experiment, and a few metals that hardly superconduct, or don't, got transitions of up to 12 K."}, "notes": ["The mesh of phonons stands for a supercell 11 Å wide. The electrons' smearing of 0.4 eV, with which the phonons were calculated, can hide a weak charge-density wave. For the sums over the Fermi surface, the phonons and their coupling were interpolated onto a much denser mesh.", "A transition temperature of zero means that none was found down to 0.1 K."], "caution": "Some of these results are doubtful; see the notes after them.", "structure": {"cell": {"a": 3.309, "b": 11.093, "c": 8.8}, "sites": [["Zr", "4c", 0, 0.0648, 0.25], ["Zr", "8f", 0, 0.3684, 0.0616], ["Ni", "4c", 0, 0.7511, 0.25], ["N", "4a", 0, 0, 0]], "relaxed_in": "r²SCAN", "starting_structure": "a calculated one from the Alexandria database"}, "values": {"electron_phonon_coupling_lambda": 0.32, "lambda_by_the_element_that_moves": {"Zr": 0.2, "Ni": 0.09, "N": 0.03}, "three_lowest_branches_share_of_lambda_percent": 20, "most_strongly_coupled_share_of_the_zone_that_gives_half_of_lambda_percent": 42, "superconducting_temperature_K": 0.0, "superconducting_temperature_at_other_mu_star_K": {"0.10": 0.19, "0.16": 0}, "superconducting_temperature_anisotropic_K": 0.0, "sommerfeld_coefficient_with_phonon_enhancement_mJ_per_K2_per_mol_of_formula_units": 7.1, "states_of_both_spins_at_fermi_level_per_eV_per_atom": 0.45, "plasma_energy_eV": 3.3, "root_mean_square_fermi_speed_1e6_m_per_s": 0.38, "coupling_weighted_logarithmic_mean_phonon_energy_meV": 20, "coupling_weighted_root_mean_square_phonon_energy_meV": 26, "lambda_times_mean_square_phonon_energy_meV2": 210, "phonon_energy_below_which_half_of_lambda_lies_meV": 20, "highest_phonon_energy_meV": 61}, "ground_state": {"method": "r²SCAN", "program": "dft", "energy_above_hull_meV_per_atom": 0, "magnetic_order": "none"}, "notes_on_the_results": {"notes": ["With an eighth of the points on the mesh for the Fermi surface, λ comes out within 1%. The full mesh's density of states is within 3% of the converged one. The phonons' own mesh wasn't refined. At q = (0, 0, 0.5), q = (0, 1, 0), q = (0.5, 0.5, 0) and q = (0.5, 0.5, 0.5) in the reciprocal axes of the cell that is given, where a distortion would double the primitive cell, the phonons are merely interpolated, so an instability there could be missed."]}, "run_times": {"this_property": ["r²SCAN single point, 2 runs (10 atoms): 10 s (81 k-points) and 42 s (600 k-points) on 4 vCPUs (Intel Xeon).", "r²SCAN relaxation (10 atoms, 288 k-points, 3 steps): 12 s on 16 vCPUs (Intel Xeon).", "r²SCAN DFPT electron–phonon coupling with its ground state, Boltzmann resistivity and Eliashberg equations (10 atoms, 270 k-points, 10-point q-mesh, 5,120-point fine k- and q-mesh): 69 min on 60 vCPUs (Intel Xeon).", "Together these used 69 vCPU-hours."]}}